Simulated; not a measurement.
{"formula": "InAs", "space_group": "F-43m", "property": "Seebeck coefficient against doping and temperature", "of": {"carriers": "electrons"}, "method": {"name": "Boltzmann equation at a constant relaxation time, on r²SCAN's bands with spin–orbit coupling and without rVV10", "program": "The DFT code and BoltzTraP2 26.3.1", "known_error": "In our tests on six undoped semimetals at 300 K, it had the wrong sign in four, and missed the measured coefficients by 9 to 177 μV/K. In our tests on 18 doped crystals with gaps under 1 eV in r²SCAN, it missed 76 measured coefficients by 24 μV/K in the median, and nine in ten by under 100."}, "notes": ["BoltzTraP2 interpolated the bands from 87 k-points that symmetry leaves distinct, and misses further points near the edges by about 4 meV.", "The undoped values hang on the gap, and the coefficient above all on the assumption that electrons and holes have the same relaxation time.", "Each mass is that of one parabolic band with as many electrons and the same conductivity or Seebeck coefficient. Those are of the electrons alone, and count the undoped crystal's own among them.", "While one sign of carrier conducts, the coefficient depends on how the relaxation time changes with energy, and not on its length. The second set of values has scattering in proportion to the density of states, which in doped crystals missed measurements by more, nearly always falling short, and sometimes had the wrong sign.", "Doping only moves the Fermi level in the static crystal's bands, which is crude at 10²¹ per cm³. Phonon drag and polarons are left out, and whether the crystal can be so doped or so heated isn't calculated."], "caution": "Some of these results are doubtful; see the notes after them.", "values": {"net_doping_per_cm3": [1e+18, 1e+19, 1e+20, 1e+21], "seebeck_coefficient_microvolt_per_K": {"300 K": [-59, -33, null, null], "600 K": [-90, -65, null, null], "900 K": [-80, -90, null, null]}, "seebeck_coefficient_with_scattering_by_density_of_states_microvolt_per_K": {"300 K": [11, -1, null, null], "600 K": [-4, 1, null, null], "900 K": [-10, 2, null, null]}, "conductivity_over_relaxation_time_1e18_per_ohm_m_s": {"300 K": [0.83, 3.7, null, null], "600 K": [1.0, 3.6, null, null], "900 K": [1.7, 3.5, null, null]}, "undoped_seebeck_coefficient_microvolt_per_K": {"300 K": -92, "600 K": -76, "900 K": -70}, "undoped_seebeck_coefficient_with_scattering_by_density_of_states_microvolt_per_K": {"300 K": -55, "600 K": -18, "900 K": -13}, "undoped_conductivity_over_relaxation_time_1e18_per_ohm_m_s": {"300 K": 0.24, "600 K": 0.79, "900 K": 1.6}, "undoped_carriers_of_each_sign_per_cm3": {"300 K": 1.7e+17, "600 K": 1e+18, "900 K": 3e+18}, "fermi_level_above_the_conduction_band_bottom_eV": {"300 K": [0.18, 0.43, null, null], "600 K": [0.18, 0.41, null, null], "900 K": [0.23, 0.39, null, null]}, "conductivity_mass_in_electron_masses": {"300 K": [0.034, 0.075, null, null], "600 K": [0.044, 0.078, null, null], "900 K": [0.061, 0.083, null, null]}, "seebeck_mass_in_electron_masses": {"300 K": [0.02, 0.051, null, null], "600 K": [0.027, 0.051, null, null], "900 K": [0.038, 0.053, null, null]}, "highest_power_factor_over_relaxation_time_1e10_W_per_m_K2_s": {"300 K": 0.41, "600 K": 1.5, "900 K": 3.1}, "doping_at_that_power_factor_per_cm3": {"300 K": 7e+18, "600 K": 1e+19, "900 K": 2e+19}, "seebeck_coefficient_at_that_power_factor_microvolt_per_K": {"300 K": -37, "600 K": -64, "900 K": -76}, "gap_of_these_bands_eV": 0.05}, "structure": {"cell": {"a": 6.083}, "sites": [["In", "4a", 0, 0, 0], ["As", "4c", 0.25, 0.25, 0.25]], "relaxed_in": "r²SCAN+rVV10", "starting_structure": "a measured one from the Crystallography Open Database"}, "ground_state": {"method": "r²SCAN+rVV10", "program": "dft", "energy_above_hull_meV_per_atom": 0, "magnetic_order": "none"}, "notes_on_the_results": {"notes": ["The undoped crystal's own electrons and holes change the coefficient by 10 μV/K or more up to 10¹⁸ per cm³ at 600 K and up to 10¹⁸ at 900 K, and the second set's often at heavier doping and lower temperature too. Those values hang on the gap, and on giving electrons and holes the same relaxation time. r²SCAN usually makes a gap too narrow. HSE06 gives these bands a gap of 0.32 eV.", "The bands have a gap of 0.05 eV, against a gap of 0.15 eV without spin–orbit coupling. A narrow gap or an overlap can change much with the method, and these results with it.", "Within 0.3 eV of their bottom, the conduction bands have minima at Γ (one valley).", "A null Seebeck coefficient at one doping is where the Fermi level would lie over 0.5 eV beyond the gap, which wasn't calculated.", "The highest power factor is sought among the dopings of 10¹⁷ to 10²¹ per cm³ that give the coefficient the carriers' own sign, and leave the Fermi level within 0.5 eV of the gap. At 900 K it is still rising at one of those limits. At 300, 600 and 900 K its coefficient is under 100 μV/K in size, so the carriers' own conduction of heat would leave a poor thermoelectric.", "The remaining notes are on the crystal's structure and ground state.", "In r²SCAN+rVV10, a gap as narrow as this crystal's is often half the real one, or less."]}, "run_times": {"this_property": ["r²SCAN single point, 2 runs (2 atoms): 3 s (6×6×6 k-mesh) and 4 s (9×9×9 k-mesh) on 4 vCPUs (Intel Xeon).", "r²SCAN single point with band energies, 3 runs (2 atoms, 7×7×7 k-mesh): from 3 s (bands at 2 k-points) to 7 s (bands at 83 k-points) on 4 vCPUs (Intel Xeon), summing to 14 s.", "r²SCAN+SOC single point with band energies, 4 runs (2 atoms, 7×7×7 k-mesh): from 7 s (bands at 26 k-points) to 9 s (bands at 52 k-points) on 4 vCPUs, summing to 32 s.", "BoltzTraP2, band interpolation and Boltzmann transport (2 atoms, 8 bands, 87 irreducible k-points): 14 s on 4 vCPUs (AMD EPYC).", "BoltzTraP2, band interpolation and search for valleys (2 atoms, 8 bands, 87 irreducible k-points): 21 s on 4 vCPUs (AMD EPYC).", "Together these used 5.9 vCPU-minutes."]}}